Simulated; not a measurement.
{"formula": "Sc5Bi3", "space_group": "P6_3/mcm", "property": "magnetic ground state among collinear orders", "method": {"name": "r²SCAN", "program": "dft", "known_error": "On metals with no moment on V to Ni or in an f shell in our tests, it told rightly whether a magnet has a net moment or is an antiferromagnet in 4 of 7, gave moments to 7 of 18 that have no magnetic order, and made weak magnets' moments several times too large. Its competing phases and elements may have used any of our builds. Put on one zero, their energies agreed within 0.13 meV per atom in nine of ten, but about one magnetic run in fifty ended in another state."}, "notes": ["The moments are spins alone, and a site's is that within a sphere whose radius is about 0.4 of its atom's shortest bond.", "A label such as Sc1 counts that element's sites, in the structure's order.", "The values with spin–orbit coupling rest on a further run, with no atom moved and the spins started along c. All the others leave it out.", "The polarisation is averaged over about 0.1 eV.", "r²SCAN can give a metal moments that are too large, or that the real one lacks, and can choose the wrong order."], "caution": "Some of these results are doubtful; see the notes after them.", "values": {"magnetic_order": "ferromagnetic", "kind_of_order_is_decided_in_this_method": false, "net_moment_μB_per_formula_unit": 1.52, "magnetisation_T": 0.091, "site_moments_μB": {"Sc1": 0.41, "Sc2": 0.08}, "spin_polarisation_at_fermi_level_percent": 0, "with_spin_orbit": {"sizes_of_spin_moments_μB": {"Sc": {"from": 0.11, "to": 0.44}}, "net_spin_moment_μB_per_formula_unit": 1.73}, "without_it_on_the_same_k_points": {"sizes_of_spin_moments_μB": {"Sc": {"from": 0.1, "to": 0.43}}, "net_spin_moment_μB_per_formula_unit": 1.68}, "list_of_orders": [{"order": "parallel spins", "energy_meV_per_magnetic_atom": 0}, {"order": "spins opposed in none of the Sc1–Sc1 pairs at 3.01 Å and 1/3 at 4.99 Å", "energy_meV_per_magnetic_atom": 3.7}, {"order": "spins opposed in none of the Sc1–Sc1 pairs at 3.01 Å and all at 4.99 Å", "energy_meV_per_magnetic_atom": 6.5}, {"order": "spins opposed in none of the Sc1–Sc1 pairs at 3.01 Å and 2/3 at 4.99 Å", "energy_meV_per_magnetic_atom": 6.8}]}, "structure": {"cell": {"a": 8.642, "c": 6.017}, "sites": [["Sc", "4d", "1/3", "2/3", 0], ["Sc", "6g", 0.2432, 0, 0.25], ["Bi", "6g", 0.6138, 0, 0.25]], "relaxed_in": "r²SCAN", "starting_structure": "a calculated one from the Alexandria database"}, "ground_state": {"method": "r²SCAN", "program": "dft", "energy_above_hull_meV_per_atom": 23}, "notes_on_the_results": {"notes": ["By their coarse meshes of k-points, the list's energies can be several meV off.", "The crystal lies 23 meV per atom above another structure of this formula, one from the Materials Project in space group Pnma.", "The magnetic order is undecided, since the lowest states are too close to rank with confidence. One of them has opposed spins and no net moment, and the values are for another.", "This is the lowest state found from 14 collinear starts. The list's distances and energies, per magnetic atom, are from rougher runs with fewer k-points, on the structure relaxed from parallel spins. With the full k-points, and relaxed only where that promised a gain, the best other state lies 3.5 meV per magnetic atom higher. The list leaves out further states, from +27 up. The atoms that count as magnetic here are 2/5 of the Sc."]}}